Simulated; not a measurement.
{"formula": "Y2ScRuGa3Ge2", "space_group": "Amm2", "property": "orbital make-up of the electronic states", "method": {"name": "r²SCAN, with Löwdin's projections of the states", "program": "our DFT code", "known_error": "In our tests on 61 crystals, our DFT code and VASP agreed within 0.05 eV on a centre and 1 point on a share nine times in ten, but another choice of orbitals often changes a share by 10 to 60% of itself, and typically moves a centre by 0.1 eV, or by 0.3 for an early metal's d and 0.7 for a metal's p."}, "notes": ["Our DFT code projects the states on free atoms' orbitals, made orthogonal by Löwdin's method, and our own script averages over energy, so counts and shares are approximate.", "A shell's centre is the mean energy of the middle 80% of its filled states, over all its element's atoms, and its marks are the means around their 10% and 90% points. Its count includes its share of the bonds, so a formally empty shell has one too.", "Energies are from the Fermi level, and states are counted down to −12 eV, or −17 for Y 4d, Sc 3d, Ga 4s, Ga 4p, Ge 4s and Ge 4p. A shell may have gaps between its marks, so its centre is a mean and needn't be a level. Weight in a distant band can pull a mark far out, and the centre too.", "Densities of states are of both spins, and are converged to about 5%, except beside narrow peaks and in dips. Those at the Fermi level are averaged over about 0.1 eV, so beside a steep edge they take in its tail.", "The rest of the states lies in shells that aren't named, such as most elements' outer s, or in no orbital, as between the atoms. Most metals' empty p shells aren't projected on, so their neighbours' counts and shares take in part of that weight.", "The d shells of Y and Sc are wide enough to take in part of the neighbours' states, so their weight in the filled states and at the Fermi level can be too high."], "values": {"filled_shells": {"Y 4d": {"electrons_per_atom": 2.1, "centre_eV": -2.65, "lower_mark_eV": -7.6, "upper_mark_eV": -0.5}, "Sc 3d": {"electrons_per_atom": 1.7, "centre_eV": -2.0, "lower_mark_eV": -6.0, "upper_mark_eV": -0.4}, "Ru 4d": {"electrons_per_atom": 7.5, "centre_eV": -1.94, "lower_mark_eV": -3.8, "upper_mark_eV": -0.8}, "Ga 4s": {"electrons_per_atom": 1.1, "centre_eV": -6.78, "lower_mark_eV": -9.9, "upper_mark_eV": -2.5}, "Ga 4p": {"electrons_per_atom": 2.2, "centre_eV": -3.39, "lower_mark_eV": -8.4, "upper_mark_eV": -0.7}, "Ge 4s": {"electrons_per_atom": 1.3, "centre_eV": -8.9, "lower_mark_eV": -10.4, "upper_mark_eV": -4.6}, "Ge 4p": {"electrons_per_atom": 3.1, "centre_eV": -2.86, "lower_mark_eV": -6.2, "upper_mark_eV": -1.1}}, "states_at_the_fermi_level_per_eV_per_atom": 0.26, "mean_states_per_eV_per_atom_in_ranges_from_the_fermi_level": {"−1.5 to 0 eV": 0.54, "−0.3 to 0 eV": 0.31, "0 to 0.3 eV": 0.21, "0 to 1.5 eV": 0.37}, "shares_at_the_fermi_level_percent": {"Y 4d": 33, "Sc 3d": 19, "Ga 4p": 17, "Ru 4d": 11, "Ge 4p": 10, "Ga 4s": 3, "the rest": 6}, "states_at_the_fermi_level_per_eV_per_atom_of_its_element": {"Y 4d": 0.38, "Sc 3d": 0.46, "Ru 4d": 0.25, "Ga 4s": 0.023, "Ga 4p": 0.14, "Ge 4s": 0.005, "Ge 4p": 0.12}}, "structure": {"cell": {"a": 4.177, "b": 11.787, "c": 6.924}, "sites": [["Y", "4d", 0, 0.2076, 0], ["Sc", "2a", 0, 0, 0.3853], ["Ru", "2a", 0, 0, 0.7732], ["Ga", "2b", 0.5, 0, 0.0176], ["Ga", "4e", 0.5, 0.1151, 0.6714], ["Ge", "4e", 0.5, 0.1599, 0.2901]], "relaxed_in": "r²SCAN", "starting_structure": "a calculated one from the Open Quantum Materials Database"}, "ground_state": {"method": "r²SCAN", "program": "our DFT code", "energy_above_hull_meV_per_atom": 2, "magnetic_order": "none"}, "notes_on_the_results": {"notes": ["Within 1.5 eV of the Fermi level the density of states, per eV and atom and averaged over about 0.1 eV, is highest (0.92) at the lower end of that range. Within 1.5 eV of the Fermi level it is lowest (0.20) at +0.25 eV."]}, "run_times": {"this_property": ["Our DFT code, r²SCAN single point with density of states (9 atoms, 324 k-points, 1,936-point k-mesh for the density of states): 51 s on 16 vCPUs (AMD EPYC)."]}}